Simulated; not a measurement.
{"material": "Ir on GaAs(110)", "family": "semiconductors under one contact", "design": {"semiconductor": "GaAs", "face": "(110)", "contact": "Ir"}, "name": "Ir on GaAs(110)", "semiconductor": "GaAs", "semiconductor_face": "(110)", "contact": "Ir", "contact_structure": "fcc", "contact_space_group": "Fm-3m", "spin": "none, so any magnetic order is left out", "terminating_element": null, "segregated_element": null, "method": "Periodic cells of alternating semiconductor and contact, each with two interfaces and its own orientation of the contact, which takes the strain. The learned potential PET-MAD chose each cell's endings and arrangement. Our DFT code then relaxed all but the semiconductor's middle in r²SCAN (PAW, 480 eV). A barrier joins r²SCAN's Fermi level to the bulk's HSE06 band edges through the electrostatic potential in that middle, with spin–orbit coupling in the valence edge. It and the interface energy are means of the cell's two interfaces. The interface energy is against the bulk semiconductor and the strained contact, whose strain energy is the learned potential's, at the chemical potentials given, which are in the middle of any range that is left free, and against the pure element for any added atoms. That with no reservoir has each cell at the potentials that favour it least, of those that the two crystals allow. A relaxation has settled once its forces are under 0.12 eV/Å and the next step promises under 0.03 eV, or once they are under 0.35 eV/Å and two steps have gained under 0.03 eV.", "check_against_measurements": {"summary": "The calculated electron barriers were compared with 84 published values, for cleanly laid metals and a few silicides on 16 semiconductors, and their difference between two semiconductors under one contact was 0.42 eV off (root mean square), or 0.38 eV without two partly finished cases. Diamond, SiC, GaN and ZnO were then set aside, as their barriers had been 0.6 to 1.2 eV off in separate checks of changing the contact, and on the other eleven it was 0.30 eV off, against 0.58 eV for predicting none, with barriers that were 0.16 eV too low on average, and nearly 0.4 eV on ZnS, ZnTe and CdTe. The difference between two contacts on one III–V crystal was worse than predicting none, and so was that between two nitrides or other such compounds on Si or Ge. On Ge, counting a later comparison, six of the seven contacts that were calculated under 0.35 eV measure 0.49 to 0.60. The ordered alloys, InAs, GaSb, AlSb, AlP, BP, BAs, BeTe, CdSe, the polar faces of CdS, compound contacts on any of these but Si and Ge, hole barriers, interface energies and the effect of changing the face are unchecked.", "properties": {"electron barrier": {"bar": "missed, with an error in a change of 0.42 eV, against a bar of 0.40 and 1.50 for predicting no change, once two partly finished cases are counted", "least_change_taken_as_resolved": "0.45 eV"}}, "failed": {"a barrier's change between two contacts on one III–V crystal": "an error in a change of 0.22 eV, against a bar of 0.40 and 0.17 for predicting no change", "a barrier's change between two nitrides or other such compounds on Si or Ge": "an error in a change of 0.36 eV, against a bar of 0.40 and 0.26 for predicting no change"}}, "notes": ["arsenic's chemical potential is against its layers as r²SCAN relaxed them, which lie much further apart than in grey arsenic", "every interface is clean and at 0 K; the search lets the outer 3 to 4 Å of each crystal mix, which for a reactive metal can take up most or all of the contact, as that may be only 11 Å thick", "the search is short and can miss the lowest arrangement, and the barriers have no image lowering or band bending", "the k-mesh is shifted to leave out the zone's centre, so states at a band's very edge aren't sampled; a negative barrier means that the Fermi level lies in the band, and its size is rough", "VASP supplied the band edges' small steps from the k-mesh to the true extrema, and the spin–orbit shift"], "caution": "Some of these results are doubtful; see the notes after them.", "electron_barrier_eV": 0.47, "hole_barrier_eV": 0.75, "hse06_band_gap_eV": 1.23, "interface_energy_J_per_m2": 1.02, "interface_energy_with_no_reservoir_J_per_m2": 1.12, "values_are": "means over the cells", "cells_without_a_result": 0, "barrier_standard_error_eV": 0.15, "barrier_standard_error_is": "from these cells' scatter", "chemical_potentials_against_the_elements_eV": {"Ga": -0.45, "As": -0.45, "Ir": 0.0}, "cells": [{"contact_face": "(100)", "contact_strains_percent": [4.3, -1.7], "area_angstrom2": 45.5, "formula": "As26Ga28Ir40", "electron_barrier_eV": 0.09, "hole_barrier_eV": 1.14, "interface_energy_J_per_m2": 0.86, "k_mesh": [6, 4, 1], "largest_force_eV_per_angstrom": 0.078, "relaxation_settled": true, "thickest_mixed_layer_angstrom": 0.6, "contact_atoms": 40, "contact_atoms_over_3.6_angstrom_from_the_semiconductors": 18, "structure_from_the_learned_potential": {"lattice_angstrom": [[0.0, 5.671, 0.0], [-8.019, 0.0, 0.0], [-0.008, 0.007, 39.495]], "species": ["Ir", "Ir", "Ir", "Ir", "Ir", "Ir", "Ga", "Ir", "Ir", "Ir", "Ir", "Ir", "Ga", "As", "Ga", "As", "As", "As", "Ga", "Ga", "Ga", "Ga", "As", "As", "Ga", "As", "Ga", "As", "Ga", "As", "Ga", "As", "Ga", "As", "Ga", "As", "Ga", "As", "Ga", "As", "Ga", "As", "Ga", "As", "Ga", "As", "Ga", "As", "Ga", "As", "Ga", "As", "As", "As", "Ga", "Ga", "Ga", "Ga", "As", "As", "As", "Ga", "As", "Ga", "Ir", "Ir", "Ir", "Ir", "Ir", "Ga", "Ir", "Ir", "Ir", "Ir", "Ir", "Ir", "Ir", "Ir", "Ir", "Ir", "Ir", "Ir", "Ir", "Ir", "Ir", "Ir", "Ir", "Ir", "Ir", "Ir", "Ir", "Ir", "Ir", "Ir"], "cartesian_positions_angstrom": [[-3.649, 4.897, -15.97], [-0.982, 4.937, -15.935], [-3.679, 2.176, -15.951], [-0.987, 2.185, -15.931], [-6.337, 4.951, -15.924], [-6.356, 2.087, -15.925], [-2.404, 0.794, -14.247], [-4.964, 0.678, -14.068], [-4.982, 3.476, -14.059], [-7.636, 3.496, -14.0], [-7.804, 0.774, -13.897], [-2.3, 3.88, -13.754], [-6.18, 2.077, -12.374], [-4.055, 4.838, -12.362], [-1.274, 2.153, -12.328], [-0.486, 4.825, -12.258], [-1.964, 1.477, -10.04], [-6.062, 1.406, -10.04], [-4.011, 5.723, -10.035], [-0.051, 5.649, -9.885], [-5.993, 2.82, -8.021], [-2.014, 2.85, -7.997], [-4.004, 4.265, -8.058], [-8.011, 4.197, -7.978], [-4.01, 0.0, -6.015], [-6.015, 1.418, -6.015], [0.0, 0.0, -6.015], [-2.005, 1.418, -6.015], [-2.005, 2.835, -4.01], [-4.01, 4.253, -4.01], [-6.015, 2.835, -4.01], [0.0, 4.253, -4.01], [0.0, 0.0, -2.005], [-2.005, 1.418, -2.005], [-4.01, 0.0, -2.005], [-6.015, 1.418, -2.005], [-6.015, 2.835, 0.0], [0.0, 4.253, 0.0], [-2.005, 2.835, 0.0], [-4.01, 4.253, 0.0], [-4.01, 0.0, 2.005], [-6.015, 1.418, 2.005], [0.0, 0.0, 2.005], [-2.005, 1.418, 2.005], [-2.005, 2.835, 4.01], [-4.01, 4.253, 4.01], [-6.015, 2.835, 4.01], [0.0, 4.253, 4.01], [0.0, 0.0, 6.015], [-2.005, 1.418, 6.015], [-4.01, 0.0, 6.015], [-6.015, 1.418, 6.015], [-8.015, 4.196, 7.974], [-4.009, 4.261, 8.052], [-2.018, 2.85, 7.996], [-5.999, 2.82, 8.021], [-0.057, 5.648, 9.882], [-4.016, 5.718, 10.03], [-6.067, 1.401, 10.041], [-1.971, 1.473, 10.042], [-0.489, 4.827, 12.261], [-1.286, 2.153, 12.327], [-4.06, 4.841, 12.364], [-6.184, 2.078, 12.373], [-2.302, 3.887, 13.752], [-7.814, 0.779, 13.899], [-7.639, 3.496, 14.0], [-4.99, 3.48, 14.058], [-4.967, 0.682, 14.066], [-2.41, 0.799, 14.248], [-6.362, 2.089, 15.926], [-6.342, 4.956, 15.923], [-0.993, 2.194, 15.933], [-3.687, 2.179, 15.95], [-0.988, 4.944, 15.936], [-3.656, 4.9, 15.97], [-7.68, 0.698, 17.805], [-5.001, 0.707, 17.822], [-2.324, 0.708, 17.8], [-7.67, 3.558, 17.867], [-5.027, 3.552, 17.876], [-2.327, 3.525, 17.832], [-6.347, 5.001, 19.747], [-3.661, 4.975, 19.747], [-1.004, 4.966, 19.746], [-6.35, 2.138, 19.747], [-3.665, 2.122, 19.747], [-1.0, 2.095, 19.747], [-5.027, 3.556, 21.618], [-2.327, 3.527, 21.662], [-7.672, 3.559, 21.627], [-5.001, 0.71, 21.672], [-2.325, 0.71, 21.693], [-7.681, 0.7, 21.689]]}, "structure_relaxed_in_r2scan": {"lattice_angstrom": [[0.0, 5.671, 0.0], [-8.019, 0.0, 0.0], [-0.003, -0.008, 39.371]], "species": ["Ir", "Ir", "Ir", "Ir", "Ir", "Ir", "Ga", "Ir", "Ir", "Ir", "Ir", "Ir", "Ga", "As", "Ga", "As", "As", "As", "Ga", "Ga", "Ga", "Ga", "As", "As", "Ga", "As", "Ga", "As", "Ga", "As", "Ga", "As", "Ga", "As", "Ga", "As", "Ga", "As", "Ga", "As", "Ga", "As", "Ga", "As", "Ga", "As", "Ga", "As", "Ga", "As", "Ga", "As", "As", "As", "Ga", "Ga", "Ga", "Ga", "As", "As", "As", "Ga", "As", "Ga", "Ir", "Ir", "Ir", "Ir", "Ir", "Ga", "Ir", "Ir", "Ir", "Ir", "Ir", "Ir", "Ir", "Ir", "Ir", "Ir", "Ir", "Ir", "Ir", "Ir", "Ir", "Ir", "Ir", "Ir", "Ir", "Ir", "Ir", "Ir", "Ir", "Ir"], "cartesian_positions_angstrom": [[-3.652, 4.899, -15.951], [-0.979, 4.942, -15.934], [-3.663, 2.243, -15.918], [-0.994, 2.25, -15.899], [-6.338, 4.941, -15.897], [-6.345, 2.162, -15.881], [-2.396, 0.776, -14.285], [-4.976, 0.698, -14.054], [-4.979, 3.506, -14.029], [-7.639, 3.504, -13.988], [-7.776, 0.8, -13.866], [-2.298, 3.81, -13.734], [-6.171, 2.107, -12.37], [-4.007, 4.898, -12.377], [-1.296, 2.111, -12.335], [-0.5, 4.841, -12.259], [-1.97, 1.476, -10.018], [-6.068, 1.401, -10.026], [-4.008, 5.732, -10.038], [-0.063, 5.647, -9.894], [-5.999, 2.822, -8.031], [-2.018, 2.856, -8.007], [-4.013, 4.27, -8.05], [-8.012, 4.201, -7.97], [-4.01, 0.0, -6.015], [-6.015, 1.418, -6.015], [0.0, 0.0, -6.015], [-2.005, 1.418, -6.015], [-2.005, 2.835, -4.01], [-4.01, 4.253, -4.01], [-6.015, 2.835, -4.01], [0.0, 4.253, -4.01], [0.0, 0.0, -2.005], [-2.005, 1.418, -2.005], [-4.01, 0.0, -2.005], [-6.015, 1.418, -2.005], [-6.015, 2.835, 0.0], [0.0, 4.253, 0.0], [-2.005, 2.835, 0.0], [-4.01, 4.253, 0.0], [-4.01, 0.0, 2.005], [-6.015, 1.418, 2.005], [0.0, 0.0, 2.005], [-2.005, 1.418, 2.005], [-2.005, 2.835, 4.01], [-4.01, 4.253, 4.01], [-6.015, 2.835, 4.01], [0.0, 4.253, 4.01], [0.0, 0.0, 6.015], [-2.005, 1.418, 6.015], [-4.01, 0.0, 6.015], [-6.015, 1.418, 6.015], [-8.013, 4.199, 7.97], [-4.013, 4.268, 8.051], [-2.019, 2.855, 8.01], [-5.999, 2.82, 8.033], [-0.064, 5.643, 9.896], [-4.009, 5.728, 10.04], [-6.069, 1.398, 10.029], [-1.972, 1.472, 10.021], [-0.5, 4.834, 12.263], [-1.299, 2.106, 12.34], [-4.009, 4.892, 12.382], [-6.173, 2.102, 12.376], [-2.3, 3.804, 13.739], [-7.778, 0.795, 13.871], [-7.641, 3.499, 13.996], [-4.981, 3.501, 14.036], [-4.979, 0.692, 14.06], [-2.398, 0.769, 14.291], [-6.348, 2.155, 15.887], [-6.34, 4.934, 15.905], [-0.997, 2.244, 15.905], [-3.666, 2.236, 15.925], [-0.981, 4.935, 15.942], [-3.655, 4.892, 15.959], [-7.676, 0.718, 17.713], [-5.0, 0.719, 17.721], [-2.322, 0.725, 17.72], [-7.663, 3.565, 17.863], [-5.029, 3.572, 17.863], [-2.324, 3.546, 17.843], [-6.341, 5.066, 19.689], [-3.669, 5.054, 19.689], [-0.98, 5.039, 19.689], [-6.342, 2.071, 19.69], [-3.674, 2.088, 19.69], [-0.986, 2.063, 19.69], [-5.029, 3.573, 21.516], [-2.324, 3.547, 21.535], [-7.663, 3.566, 21.515], [-5.0, 0.717, 21.658], [-2.322, 0.723, 21.659], [-7.676, 0.716, 21.666]]}}, {"contact_face": "(110)", "contact_strains_percent": [-1.7, -1.7], "area_angstrom2": 90.9, "formula": "As52Ga54Ir80", "electron_barrier_eV": 0.71, "hole_barrier_eV": 0.52, "interface_energy_J_per_m2": 1.11, "k_mesh": [4, 2, 1], "largest_force_eV_per_angstrom": 0.047, "relaxation_settled": true, "thickest_mixed_layer_angstrom": 1.7, "contact_atoms": 80, "contact_atoms_over_3.6_angstrom_from_the_semiconductors": 44, "structure_from_the_learned_potential": {"lattice_angstrom": [[8.019, 0.0, 0.0], [0.0, 11.341, 0.0], [-1.674, 1.357, 38.897]], "species": ["Ir", "Ir", "Ir", "Ir", "Ir", "Ir", "Ir", "Ir", "Ir", "Ir", "Ir", "Ir", "Ir", "Ir", "Ir", "Ir", "Ir", "Ir", "Ir", "Ir", "Ir", "Ir", "Ga", "Ir", "Ir", "Ir", "Ir", "Ga", "Ga", "Ir", "Ga", "As", "As", "As", "As", "As", "As", "As", "As", "Ga", "Ga", "Ga", "Ga", "Ga", "Ga", "Ga", "Ga", "As", "As", "As", "As", "Ga", "As", "Ga", "As", "Ga", "As", "Ga", "As", "Ga", "As", "Ga", "As", "Ga", "As", "Ga", "As", "Ga", "As", "Ga", "As", "Ga", "As", "Ga", "As", "Ga", "As", "Ga", "As", "Ga", "As", "Ga", "As", "Ga", "As", "Ga", "As", "Ga", "As", "Ga", "As", "Ga", "As", "Ga", "As", "Ga", "As", "Ga", "As", "Ga", "As", "Ga", "As", "Ga", "As", "Ga", "As", "As", "As", "As", "As", "Ga", "Ga", "Ga", "Ga", "Ga", "Ga", "As", "Ga", "Ga", "As", "As", "As", "As", "As", "Ga", "Ga", "As", "As", "Ga", "Ga", "Ga", "Ir", "Ir", "Ir", "Ir", "Ir", "Ir", "Ir", "Ir", "Ga", "Ir", "Ir", "Ir", "Ir", "Ir", "Ir", "Ir", "Ir", "Ir", "Ir", "Ir", "Ir", "Ir", "Ir", "Ir", "Ir", "Ir", "Ir", "Ir", "Ir", "Ir", "Ir", "Ir", "Ir", "Ir", "Ir", "Ir", "Ir", "Ir", "Ir", "Ir", "Ir", "Ir", "Ir", "Ir", "Ir", "Ir", "Ir", "Ir", "Ir", "Ir", "Ir", "Ir", "Ir", "Ir"], "cartesian_positions_angstrom": [[6.347, 8.942, -16.627], [1.0, 8.951, -16.654], [3.671, 8.951, -16.66], [6.341, 1.438, -16.632], [6.352, 5.154, -16.591], [3.689, 5.168, -16.618], [0.99, 5.176, -16.61], [1.019, 1.427, -16.589], [3.676, 1.438, -16.561], [7.7, 10.83, -15.396], [5.001, 10.826, -15.364], [5.024, 7.082, -15.301], [2.317, 7.095, -15.284], [7.668, 7.098, -15.22], [2.352, 10.84, -15.218], [5.028, 3.311, -15.108], [7.698, 3.292, -15.219], [2.345, 3.302, -15.099], [0.974, 8.966, -13.915], [3.648, 5.299, -13.869], [0.932, 1.294, -13.856], [6.327, 5.27, -13.84], [6.395, 1.186, -13.941], [3.774, 1.302, -13.82], [3.706, 8.872, -13.832], [1.019, 5.225, -13.862], [6.337, 9.566, -13.493], [5.579, 7.361, -12.634], [2.204, 7.236, -12.526], [5.94, 2.956, -12.354], [2.201, 2.37, -12.068], [4.341, 10.668, -12.391], [0.242, 10.657, -12.38], [7.753, 4.485, -11.986], [3.908, 4.118, -11.817], [6.075, 1.624, -10.247], [5.918, 7.085, -10.102], [2.051, 1.382, -9.871], [2.009, 7.014, -10.055], [4.146, 11.436, -9.989], [-0.003, 11.428, -9.998], [7.951, 5.748, -9.874], [3.996, 5.601, -9.84], [2.001, 8.527, -8.076], [6.045, 2.793, -8.057], [5.986, 8.484, -8.06], [2.012, 2.862, -7.961], [4.03, 9.932, -8.052], [7.981, 9.916, -8.064], [8.012, 4.237, -7.975], [4.041, 4.182, -7.913], [0.0, 0.0, -6.015], [6.015, 7.088, -6.015], [0.0, 5.671, -6.015], [6.015, 1.418, -6.015], [4.01, 0.0, -6.015], [2.005, 7.088, -6.015], [4.01, 5.671, -6.015], [2.005, 1.418, -6.015], [2.005, 2.835, -4.01], [0.0, 9.924, -4.01], [2.005, 8.506, -4.01], [0.0, 4.253, -4.01], [6.015, 2.835, -4.01], [4.01, 9.924, -4.01], [6.015, 8.506, -4.01], [4.01, 4.253, -4.01], [4.01, 5.671, -2.005], [2.005, 1.418, -2.005], [4.01, 11.341, -2.005], [2.005, 7.088, -2.005], [8.019, 5.671, -2.005], [6.015, 1.418, -2.005], [8.019, 11.341, -2.005], [6.015, 7.088, -2.005], [6.015, 8.506, 0.0], [4.01, 4.253, 0.0], [6.015, 2.835, 0.0], [4.01, 9.924, 0.0], [2.005, 8.506, 0.0], [0.0, 4.253, 0.0], [2.005, 2.835, 0.0], [0.0, 9.924, 0.0], [0.0, 0.0, 2.005], [6.015, 7.088, 2.005], [0.0, 5.671, 2.005], [6.015, 1.418, 2.005], [4.01, 0.0, 2.005], [2.005, 7.088, 2.005], [4.01, 5.671, 2.005], [2.005, 1.418, 2.005], [2.005, 2.835, 4.01], [0.0, 9.924, 4.01], [2.005, 8.506, 4.01], [0.0, 4.253, 4.01], [6.015, 2.835, 4.01], [4.01, 9.924, 4.01], [6.015, 8.506, 4.01], [4.01, 4.253, 4.01], [4.01, 5.671, 6.015], [2.005, 1.418, 6.015], [4.01, 0.0, 6.015], [2.005, 7.088, 6.015], [0.0, 5.671, 6.015], [6.015, 1.418, 6.015], [0.0, 0.0, 6.015], [6.015, 7.088, 6.015], [4.008, 9.888, 7.962], [0.002, 9.888, 7.961], [0.006, 4.262, 8.072], [4.0, 4.261, 8.072], [6.013, 2.887, 7.975], [2.005, 8.5, 7.989], [6.014, 8.47, 8.057], [2.002, 2.808, 8.086], [3.916, 11.362, 9.882], [0.095, 11.358, 9.882], [6.016, 1.326, 9.874], [4.012, 5.721, 10.062], [-0.003, 5.721, 10.063], [2.004, 7.129, 10.005], [6.015, 7.163, 10.158], [2.003, 1.519, 10.219], [3.886, 9.746, 11.83], [0.116, 9.744, 11.83], [6.014, 2.38, 12.022], [2.004, 8.022, 12.336], [3.841, 4.951, 12.506], [0.17, 4.949, 12.507], [6.01, 8.089, 12.581], [0.472, 0.89, 12.791], [3.539, 0.891, 12.79], [2.001, 10.323, 13.514], [2.004, 6.103, 13.788], [7.553, 2.891, 13.823], [4.475, 2.898, 13.821], [7.311, 10.269, 14.029], [4.713, 10.269, 14.03], [7.358, 6.531, 14.099], [4.665, 6.535, 14.102], [2.004, 2.892, 14.18], [6.012, 0.916, 15.252], [0.702, 8.428, 15.357], [3.306, 8.431, 15.364], [6.013, 4.637, 15.382], [0.667, 0.832, 15.399], [3.335, 0.833, 15.387], [6.014, 8.417, 15.438], [0.647, 4.666, 15.554], [3.36, 4.666, 15.55], [4.683, 2.716, 16.709], [7.341, 2.716, 16.701], [7.366, 10.323, 16.762], [4.659, 10.326, 16.773], [2.002, 6.574, 16.763], [2.003, 10.341, 16.739], [2.001, 2.714, 16.815], [7.355, 6.579, 16.819], [4.671, 6.578, 16.821], [3.342, 0.868, 18.192], [3.339, 8.452, 18.166], [3.334, 4.639, 18.188], [0.661, 0.87, 18.209], [0.664, 8.455, 18.169], [0.666, 4.638, 18.2], [6.014, 0.841, 18.128], [6.013, 8.457, 18.161], [6.013, 4.643, 18.133], [2.0, 10.321, 19.511], [2.001, 6.54, 19.492], [1.997, 2.77, 19.578], [7.348, 10.321, 19.553], [7.346, 6.534, 19.527], [7.345, 2.766, 19.512], [4.678, 10.32, 19.565], [4.679, 6.527, 19.549], [4.68, 2.765, 19.488], [0.664, 8.403, 20.907], [0.664, 4.679, 20.939], [0.661, 0.895, 20.9], [6.009, 8.403, 20.893], [6.014, 4.64, 20.884], [6.008, 0.895, 20.853], [3.34, 8.405, 20.864], [3.336, 4.655, 20.914], [3.339, 0.887, 20.879]]}, "structure_relaxed_in_r2scan": {"lattice_angstrom": [[8.019, 0.0, 0.0], [0.0, 11.341, 0.0], [-1.665, 1.313, 38.882]], "species": ["Ir", "Ir", "Ir", "Ir", "Ir", "Ir", "Ir", "Ir", "Ir", "Ir", "Ir", "Ir", "Ir", "Ir", "Ir", "Ir", "Ir", "Ir", "Ir", "Ir", "Ir", "Ir", "Ga", "Ir", "Ir", "Ir", "Ir", "Ga", "Ga", "Ir", "Ga", "As", "As", "As", "As", "As", "As", "As", "As", "Ga", "Ga", "Ga", "Ga", "Ga", "Ga", "Ga", "Ga", "As", "As", "As", "As", "Ga", "As", "Ga", "As", "Ga", "As", "Ga", "As", "Ga", "As", "Ga", "As", "Ga", "As", "Ga", "As", "Ga", "As", "Ga", "As", "Ga", "As", "Ga", "As", "Ga", "As", "Ga", "As", "Ga", "As", "Ga", "As", "Ga", "As", "Ga", "As", "Ga", "As", "Ga", "As", "Ga", "As", "Ga", "As", "Ga", "As", "Ga", "As", "Ga", "As", "Ga", "As", "Ga", "As", "Ga", "As", "As", "As", "As", "As", "Ga", "Ga", "Ga", "Ga", "Ga", "Ga", "As", "Ga", "Ga", "As", "As", "As", "As", "As", "Ga", "Ga", "As", "As", "Ga", "Ga", "Ga", "Ir", "Ir", "Ir", "Ir", "Ir", "Ir", "Ir", "Ir", "Ga", "Ir", "Ir", "Ir", "Ir", "Ir", "Ir", "Ir", "Ir", "Ir", "Ir", "Ir", "Ir", "Ir", "Ir", "Ir", "Ir", "Ir", "Ir", "Ir", "Ir", "Ir", "Ir", "Ir", "Ir", "Ir", "Ir", "Ir", "Ir", "Ir", "Ir", "Ir", "Ir", "Ir", "Ir", "Ir", "Ir", "Ir", "Ir", "Ir", "Ir", "Ir", "Ir", "Ir", "Ir", "Ir"], "cartesian_positions_angstrom": [[6.34, 8.97, -16.616], [0.995, 8.974, -16.639], [3.667, 8.968, -16.652], [6.338, 1.452, -16.638], [6.341, 5.184, -16.574], [3.683, 5.185, -16.603], [0.987, 5.193, -16.594], [1.009, 1.443, -16.571], [3.661, 1.465, -16.551], [7.694, 10.849, -15.383], [4.984, 10.855, -15.354], [5.013, 7.124, -15.281], [2.321, 7.114, -15.286], [7.67, 7.112, -15.241], [2.34, 10.86, -15.228], [5.0, 3.342, -15.111], [7.694, 3.325, -15.22], [2.33, 3.322, -15.092], [0.966, 8.973, -13.909], [3.646, 5.316, -13.857], [0.896, 1.308, -13.847], [6.331, 5.261, -13.84], [6.369, 1.255, -13.996], [3.772, 1.316, -13.808], [3.682, 8.904, -13.84], [1.01, 5.26, -13.862], [6.324, 9.513, -13.535], [5.612, 7.333, -12.611], [2.204, 7.232, -12.534], [5.966, 2.946, -12.316], [2.191, 2.362, -12.05], [4.353, 10.682, -12.399], [0.198, 10.663, -12.4], [7.764, 4.508, -11.972], [3.918, 4.101, -11.817], [6.083, 1.633, -10.225], [5.905, 7.081, -10.08], [2.048, 1.353, -9.862], [2.009, 7.024, -10.055], [4.164, 11.436, -9.998], [-0.021, 11.419, -10.008], [7.95, 5.761, -9.871], [3.986, 5.594, -9.838], [2.007, 8.524, -8.074], [6.051, 2.796, -8.053], [5.983, 8.491, -8.049], [2.011, 2.854, -7.969], [4.028, 9.938, -8.047], [7.986, 9.913, -8.063], [8.016, 4.242, -7.979], [4.04, 4.178, -7.911], [0.0, 0.0, -6.015], [6.015, 7.088, -6.015], [0.0, 5.671, -6.015], [6.015, 1.418, -6.015], [4.01, 0.0, -6.015], [2.005, 7.088, -6.015], [4.01, 5.671, -6.015], [2.005, 1.418, -6.015], [2.005, 2.835, -4.01], [0.0, 9.924, -4.01], [2.005, 8.506, -4.01], [0.0, 4.253, -4.01], [6.015, 2.835, -4.01], [4.01, 9.924, -4.01], [6.015, 8.506, -4.01], [4.01, 4.253, -4.01], [4.01, 5.671, -2.005], [2.005, 1.418, -2.005], [4.01, 11.341, -2.005], [2.005, 7.088, -2.005], [8.019, 5.671, -2.005], [6.015, 1.418, -2.005], [8.019, 11.341, -2.005], [6.015, 7.088, -2.005], [6.015, 8.506, 0.0], [4.01, 4.253, 0.0], [6.015, 2.835, 0.0], [4.01, 9.924, 0.0], [2.005, 8.506, 0.0], [0.0, 4.253, 0.0], [2.005, 2.835, 0.0], [0.0, 9.924, 0.0], [0.0, 0.0, 2.005], [6.015, 7.088, 2.005], [0.0, 5.671, 2.005], [6.015, 1.418, 2.005], [4.01, 0.0, 2.005], [2.005, 7.088, 2.005], [4.01, 5.671, 2.005], [2.005, 1.418, 2.005], [2.005, 2.835, 4.01], [0.0, 9.924, 4.01], [2.005, 8.506, 4.01], [0.0, 4.253, 4.01], [6.015, 2.835, 4.01], [4.01, 9.924, 4.01], [6.015, 8.506, 4.01], [4.01, 4.253, 4.01], [4.01, 5.671, 6.015], [2.005, 1.418, 6.015], [4.01, 0.0, 6.015], [2.005, 7.088, 6.015], [0.0, 5.671, 6.015], [6.015, 1.418, 6.015], [0.0, 0.0, 6.015], [6.015, 7.088, 6.015], [4.01, 9.896, 7.97], [0.002, 9.896, 7.969], [0.004, 4.283, 8.068], [4.008, 4.282, 8.068], [6.016, 2.896, 7.974], [2.006, 8.508, 7.991], [6.016, 8.473, 8.067], [2.006, 2.839, 8.049], [3.882, 11.418, 9.858], [0.135, 11.411, 9.864], [6.02, 1.329, 9.867], [4.02, 5.721, 10.083], [-0.009, 5.722, 10.084], [2.007, 7.114, 9.99], [6.015, 7.188, 10.179], [2.006, 1.603, 10.177], [3.848, 9.808, 11.809], [0.168, 9.798, 11.812], [6.018, 2.28, 12.051], [2.006, 8.007, 12.309], [3.841, 4.922, 12.507], [0.168, 4.919, 12.511], [6.015, 8.098, 12.636], [0.451, 0.872, 12.809], [3.554, 0.874, 12.802], [2.009, 10.276, 13.553], [2.003, 6.108, 13.77], [7.525, 2.883, 13.865], [4.502, 2.883, 13.851], [7.321, 10.237, 14.029], [4.71, 10.236, 14.035], [7.366, 6.518, 14.09], [4.662, 6.516, 14.09], [2.007, 2.837, 14.216], [6.012, 0.891, 15.301], [0.687, 8.411, 15.394], [3.32, 8.41, 15.386], [6.012, 4.62, 15.398], [0.663, 0.807, 15.398], [3.348, 0.803, 15.392], [6.017, 8.389, 15.453], [0.65, 4.648, 15.545], [3.359, 4.648, 15.538], [4.684, 2.703, 16.733], [7.345, 2.7, 16.721], [7.359, 10.292, 16.748], [4.67, 10.293, 16.757], [2.005, 6.545, 16.766], [2.003, 10.304, 16.744], [2.0, 2.694, 16.817], [7.353, 6.542, 16.803], [4.672, 6.544, 16.807], [3.346, 0.84, 18.182], [3.34, 8.42, 18.177], [3.339, 4.623, 18.179], [0.665, 0.844, 18.202], [0.668, 8.425, 18.172], [0.67, 4.623, 18.19], [6.013, 0.826, 18.123], [6.015, 8.42, 18.158], [6.014, 4.622, 18.141], [2.002, 10.305, 19.506], [2.002, 6.517, 19.506], [2.001, 2.744, 19.558], [7.345, 10.303, 19.536], [7.348, 6.513, 19.53], [7.348, 2.743, 19.507], [4.68, 10.304, 19.541], [4.678, 6.51, 19.552], [4.68, 2.743, 19.489], [0.666, 8.388, 20.897], [0.668, 4.642, 20.914], [0.668, 0.867, 20.892], [6.012, 8.391, 20.879], [6.017, 4.622, 20.875], [6.011, 0.867, 20.842], [3.343, 8.394, 20.866], [3.338, 4.628, 20.893], [3.34, 0.86, 20.873]]}}, {"contact_face": "(110)", "contact_strains_percent": [-1.7, -1.7], "area_angstrom2": 90.9, "formula": "As52Ga53Ir79", "electron_barrier_eV": 0.71, "hole_barrier_eV": 0.52, "interface_energy_J_per_m2": 1.16, "rough_electron_barriers_at_the_semiconductors_upper_and_lower_faces_from_the_field_in_its_middle_eV": [0.5, 0.92], "k_mesh": [4, 2, 1], "largest_force_eV_per_angstrom": 0.051, "relaxation_settled": true, "thickest_mixed_layer_angstrom": 1.4, "contact_atoms": 79, "contact_atoms_over_3.6_angstrom_from_the_semiconductors": 40, "structure_from_the_learned_potential": {"lattice_angstrom": [[8.019, 0.0, 0.0], [0.0, 11.341, 0.0], [2.171, -4.717, 38.374]], "species": ["Ir", "Ir", "Ir", "Ir", "Ir", "Ir", "Ir", "Ir", "Ir", "Ir", "Ir", "Ir", "Ir", "Ir", "Ir", "Ir", "Ir", "Ir", "Ir", "Ir", "Ir", "Ga", "Ir", "Ir", "Ga", "As", "Ir", "Ga", "As", "Ir", "Ga", "As", "As", "As", "As", "As", "Ga", "Ga", "As", "Ga", "Ga", "Ga", "Ga", "Ga", "As", "Ga", "As", "As", "As", "Ga", "As", "Ga", "As", "Ga", "As", "Ga", "As", "Ga", "As", "Ga", "As", "Ga", "As", "Ga", "As", "Ga", "As", "Ga", "As", "Ga", "As", "Ga", "As", "Ga", "As", "Ga", "As", "Ga", "As", "Ga", "As", "Ga", "As", "Ga", "As", "Ga", "As", "Ga", "As", "Ga", "As", "Ga", "As", "Ga", "As", "Ga", "As", "Ga", "As", "Ga", "As", "Ga", "As", "Ga", "As", "As", "As", "As", "As", "Ga", "Ga", "Ga", "Ga", "Ga", "Ga", "As", "Ga", "Ga", "As", "As", "As", "As", "Ga", "As", "As", "Ga", "As", "Ga", "Ir", "Ga", "Ga", "Ir", "Ir", "Ir", "Ir", "Ir", "Ir", "Ir", "Ir", "Ir", "Ir", "Ir", "Ir", "Ir", "Ir", "Ir", "Ir", "Ir", "Ir", "Ir", "Ir", "Ir", "Ir", "Ir", "Ir", "Ir", "Ir", "Ir", "Ir", "Ir", "Ir", "Ir", "Ir", "Ir", "Ir", "Ir", "Ir", "Ir", "Ir", "Ir", "Ir", "Ir", "Ir", "Ir", "Ir", "Ir", "Ir", "Ir", "Ir", "Ir", "Ir", "Ir", "Ir", "Ir"], "cartesian_positions_angstrom": [[1.986, 6.435, -16.242], [4.604, 10.182, -16.206], [0.152, 11.45, -16.2], [2.846, 3.876, -16.242], [7.281, 2.649, -16.222], [5.509, 7.687, -16.18], [3.73, 1.348, -16.215], [1.052, 8.931, -16.157], [6.399, 5.155, -16.166], [4.996, 3.261, -14.926], [1.528, 2.014, -14.886], [4.176, 5.789, -14.848], [0.628, 4.504, -14.867], [5.929, 0.745, -14.828], [7.753, 7.025, -14.8], [2.455, 10.838, -14.776], [6.723, 9.535, -14.663], [3.528, 8.402, -14.474], [1.98, 6.463, -13.565], [0.228, 11.515, -13.543], [1.032, 8.944, -13.478], [7.341, 2.512, -13.448], [2.8, 3.881, -13.432], [6.424, 4.949, -13.394], [5.676, 7.32, -13.355], [4.346, 11.282, -13.183], [5.084, 2.282, -12.462], [2.176, 1.703, -12.38], [0.662, 4.936, -12.238], [5.09, 9.276, -12.057], [2.77, 8.383, -11.852], [7.5, 9.921, -11.882], [4.533, 4.532, -11.891], [5.87, 1.438, -10.216], [5.934, 7.443, -10.18], [2.156, 1.07, -10.034], [4.3, 10.852, -10.151], [7.988, 5.935, -9.995], [2.097, 7.151, -9.87], [7.951, 11.447, -9.966], [4.129, 5.813, -9.795], [2.017, 2.775, -8.142], [5.997, 2.772, -8.119], [6.019, 8.521, -7.974], [7.993, 4.258, -8.13], [2.005, 8.586, -7.928], [7.986, 9.954, -7.996], [4.027, 4.21, -7.987], [4.036, 9.887, -7.93], [0.0, 0.0, -6.015], [6.015, 7.088, -6.015], [0.0, 5.671, -6.015], [6.015, 1.418, -6.015], [4.01, 0.0, -6.015], [2.005, 7.088, -6.015], [4.01, 5.671, -6.015], [2.005, 1.418, -6.015], [2.005, 2.835, -4.01], [0.0, 9.924, -4.01], [2.005, 8.506, -4.01], [0.0, 4.253, -4.01], [6.015, 2.835, -4.01], [4.01, 9.924, -4.01], [6.015, 8.506, -4.01], [4.01, 4.253, -4.01], [4.01, 5.671, -2.005], [2.005, 1.418, -2.005], [4.01, 11.341, -2.005], [2.005, 7.088, -2.005], [8.019, 5.671, -2.005], [6.015, 1.418, -2.005], [8.019, 11.341, -2.005], [6.015, 7.088, -2.005], [6.015, 8.506, 0.0], [4.01, 4.253, 0.0], [6.015, 2.835, 0.0], [4.01, 9.924, 0.0], [2.005, 8.506, 0.0], [0.0, 4.253, 0.0], [2.005, 2.835, 0.0], [0.0, 9.924, 0.0], [0.0, 0.0, 2.005], [6.015, 7.088, 2.005], [0.0, 5.671, 2.005], [6.015, 1.418, 2.005], [4.01, 0.0, 2.005], [2.005, 7.088, 2.005], [4.01, 5.671, 2.005], [2.005, 1.418, 2.005], [2.005, 2.835, 4.01], [0.0, 9.924, 4.01], [2.005, 8.506, 4.01], [0.0, 4.253, 4.01], [6.015, 2.835, 4.01], [4.01, 9.924, 4.01], [6.015, 8.506, 4.01], [4.01, 4.253, 4.01], [4.01, 5.671, 6.015], [2.005, 1.418, 6.015], [4.01, 0.0, 6.015], [2.005, 7.088, 6.015], [0.0, 5.671, 6.015], [6.015, 1.418, 6.015], [0.0, 0.0, 6.015], [6.015, 7.088, 6.015], [4.007, 9.888, 7.933], [4.018, 4.192, 7.99], [7.992, 9.92, 8.04], [-0.001, 4.27, 8.088], [1.984, 8.541, 7.949], [6.038, 2.849, 8.003], [1.981, 2.807, 8.063], [6.009, 8.47, 8.102], [4.03, 11.403, 9.796], [4.188, 5.653, 9.905], [2.112, 7.018, 9.812], [7.942, 11.402, 9.984], [0.077, 5.71, 10.111], [5.971, 1.495, 10.06], [1.98, 1.42, 10.142], [6.06, 7.174, 10.29], [4.448, 9.69, 11.608], [2.365, 8.116, 11.898], [4.703, 5.075, 12.35], [7.507, 10.526, 12.362], [6.018, 2.097, 12.52], [0.66, 5.077, 12.55], [1.949, 2.299, 12.545], [4.82, 7.496, 12.72], [2.795, 11.006, 12.871], [7.068, 8.063, 13.29], [5.318, 10.433, 13.732], [1.205, 9.221, 13.747], [7.851, 3.064, 13.82], [6.673, 5.519, 13.864], [2.298, 6.664, 13.906], [3.193, 4.15, 13.948], [4.085, 1.611, 13.943], [0.601, 0.508, 13.986], [3.662, 8.616, 15.167], [6.359, 1.074, 15.259], [5.433, 3.577, 15.29], [4.524, 6.154, 15.279], [0.996, 4.867, 15.385], [2.764, 11.124, 15.391], [1.894, 2.333, 15.394], [0.123, 7.328, 15.388], [7.239, 9.892, 15.424], [5.002, 10.502, 16.612], [6.747, 5.48, 16.656], [1.466, 9.237, 16.67], [7.659, 2.964, 16.666], [5.875, 8.002, 16.654], [4.122, 1.673, 16.676], [3.244, 4.236, 16.695], [0.557, 0.441, 16.73], [2.348, 6.764, 16.725], [0.088, 7.361, 18.078], [4.555, 6.116, 18.059], [0.996, 4.85, 18.078], [7.245, 9.884, 18.068], [3.688, 8.639, 18.054], [6.346, 1.061, 18.062], [2.789, 11.136, 18.099], [5.443, 3.579, 18.067], [1.894, 2.326, 18.072], [5.908, 7.989, 19.425], [2.332, 6.738, 19.428], [6.795, 5.469, 19.432], [5.013, 10.509, 19.422], [1.442, 9.259, 19.415], [4.111, 1.697, 19.43], [0.551, 0.449, 19.456], [3.214, 4.214, 19.42], [7.676, 2.964, 19.427], [3.656, 8.611, 20.785], [0.109, 7.356, 20.81], [4.539, 6.09, 20.796], [2.801, 11.156, 20.798], [7.255, 9.884, 20.77], [1.88, 2.329, 20.815], [6.346, 1.087, 20.78], [1.017, 4.837, 20.827], [5.426, 3.602, 20.824]]}, "structure_relaxed_in_r2scan": {"lattice_angstrom": [[8.019, 0.0, 0.0], [0.0, 11.341, 0.0], [2.175, -4.723, 38.327]], "species": ["Ir", "Ir", "Ir", "Ir", "Ir", "Ir", "Ir", "Ir", "Ir", "Ir", "Ir", "Ir", "Ir", "Ir", "Ir", "Ir", "Ir", "Ir", "Ir", "Ir", "Ir", "Ga", "Ir", "Ir", "Ga", "As", "Ir", "Ga", "As", "Ir", "Ga", "As", "As", "As", "As", "As", "Ga", "Ga", "As", "Ga", "Ga", "Ga", "Ga", "Ga", "As", "Ga", "As", "As", "As", "Ga", "As", "Ga", "As", "Ga", "As", "Ga", "As", "Ga", "As", "Ga", "As", "Ga", "As", "Ga", "As", "Ga", "As", "Ga", "As", "Ga", "As", "Ga", "As", "Ga", "As", "Ga", "As", "Ga", "As", "Ga", "As", "Ga", "As", "Ga", "As", "Ga", "As", "Ga", "As", "Ga", "As", "Ga", "As", "Ga", "As", "Ga", "As", "Ga", "As", "Ga", "As", "Ga", "As", "Ga", "As", "As", "As", "As", "As", "Ga", "Ga", "Ga", "Ga", "Ga", "Ga", "As", "Ga", "Ga", "As", "As", "As", "As", "Ga", "As", "As", "Ga", "As", "Ga", "Ir", "Ga", "Ga", "Ir", "Ir", "Ir", "Ir", "Ir", "Ir", "Ir", "Ir", "Ir", "Ir", "Ir", "Ir", "Ir", "Ir", "Ir", "Ir", "Ir", "Ir", "Ir", "Ir", "Ir", "Ir", "Ir", "Ir", "Ir", "Ir", "Ir", "Ir", "Ir", "Ir", "Ir", "Ir", "Ir", "Ir", "Ir", "Ir", "Ir", "Ir", "Ir", "Ir", "Ir", "Ir", "Ir", "Ir", "Ir", "Ir", "Ir", "Ir", "Ir", "Ir", "Ir", "Ir", "Ir"], "cartesian_positions_angstrom": [[1.973, 6.419, -16.213], [4.605, 10.172, -16.192], [0.156, 11.44, -16.164], [2.837, 3.871, -16.21], [7.268, 2.629, -16.2], [5.505, 7.682, -16.175], [3.724, 1.349, -16.211], [1.05, 8.926, -16.142], [6.386, 5.142, -16.158], [4.993, 3.26, -14.914], [1.52, 2.003, -14.858], [4.163, 5.765, -14.813], [0.63, 4.512, -14.853], [5.922, 0.737, -14.802], [7.755, 7.014, -14.803], [2.45, 10.837, -14.754], [6.711, 9.549, -14.604], [3.536, 8.387, -14.42], [1.966, 6.468, -13.54], [0.226, 11.506, -13.508], [1.037, 8.931, -13.48], [7.323, 2.509, -13.473], [2.803, 3.882, -13.408], [6.433, 4.957, -13.393], [5.691, 7.343, -13.39], [4.33, 11.278, -13.171], [5.052, 2.277, -12.458], [2.189, 1.663, -12.376], [0.671, 4.918, -12.224], [5.078, 9.281, -12.054], [2.757, 8.399, -11.831], [7.509, 9.892, -11.867], [4.551, 4.524, -11.863], [5.85, 1.446, -10.218], [5.902, 7.449, -10.195], [2.158, 1.073, -10.022], [4.312, 10.856, -10.146], [7.95, 5.969, -9.994], [2.089, 7.145, -9.855], [7.938, 11.472, -9.986], [4.126, 5.815, -9.787], [2.012, 2.785, -8.148], [6.004, 2.769, -8.122], [6.03, 8.513, -7.982], [7.991, 4.274, -8.129], [2.003, 8.594, -7.921], [7.987, 9.965, -8.005], [4.031, 4.211, -7.985], [4.042, 9.887, -7.925], [0.0, 0.0, -6.015], [6.015, 7.088, -6.015], [0.0, 5.671, -6.015], [6.015, 1.418, -6.015], [4.01, 0.0, -6.015], [2.005, 7.088, -6.015], [4.01, 5.671, -6.015], [2.005, 1.418, -6.015], [2.005, 2.835, -4.01], [0.0, 9.924, -4.01], [2.005, 8.506, -4.01], [0.0, 4.253, -4.01], [6.015, 2.835, -4.01], [4.01, 9.924, -4.01], [6.015, 8.506, -4.01], [4.01, 4.253, -4.01], [4.01, 5.671, -2.005], [2.005, 1.418, -2.005], [4.01, 11.341, -2.005], [2.005, 7.088, -2.005], [8.019, 5.671, -2.005], [6.015, 1.418, -2.005], [8.019, 11.341, -2.005], [6.015, 7.088, -2.005], [6.015, 8.506, 0.0], [4.01, 4.253, 0.0], [6.015, 2.835, 0.0], [4.01, 9.924, 0.0], [2.005, 8.506, 0.0], [0.0, 4.253, 0.0], [2.005, 2.835, 0.0], [0.0, 9.924, 0.0], [0.0, 0.0, 2.005], [6.015, 7.088, 2.005], [0.0, 5.671, 2.005], [6.015, 1.418, 2.005], [4.01, 0.0, 2.005], [2.005, 7.088, 2.005], [4.01, 5.671, 2.005], [2.005, 1.418, 2.005], [2.005, 2.835, 4.01], [0.0, 9.924, 4.01], [2.005, 8.506, 4.01], [0.0, 4.253, 4.01], [6.015, 2.835, 4.01], [4.01, 9.924, 4.01], [6.015, 8.506, 4.01], [4.01, 4.253, 4.01], [4.01, 5.671, 6.015], [2.005, 1.418, 6.015], [4.01, 0.0, 6.015], [2.005, 7.088, 6.015], [0.0, 5.671, 6.015], [6.015, 1.418, 6.015], [0.0, 0.0, 6.015], [6.015, 7.088, 6.015], [4.004, 9.901, 7.945], [4.002, 4.197, 7.987], [7.995, 9.927, 8.038], [-0.008, 4.293, 8.09], [1.982, 8.543, 7.952], [6.036, 2.86, 8.001], [1.963, 2.823, 8.05], [6.013, 8.473, 8.106], [4.001, 11.443, 9.8], [4.169, 5.676, 9.905], [2.083, 7.033, 9.831], [7.95, 11.39, 10.0], [0.057, 5.707, 10.15], [5.98, 1.499, 10.044], [1.956, 1.464, 10.132], [6.036, 7.176, 10.27], [4.508, 9.688, 11.557], [2.38, 8.144, 11.917], [4.723, 5.04, 12.312], [7.529, 10.45, 12.342], [5.988, 2.156, 12.47], [0.7, 5.058, 12.576], [1.94, 2.272, 12.561], [4.777, 7.461, 12.671], [2.821, 10.967, 12.838], [6.938, 8.141, 13.422], [5.278, 10.401, 13.75], [1.246, 9.206, 13.798], [7.803, 3.032, 13.837], [6.685, 5.509, 13.866], [2.312, 6.66, 13.921], [3.191, 4.142, 13.911], [4.1, 1.612, 13.929], [0.587, 0.472, 13.975], [3.659, 8.573, 15.2], [6.349, 1.039, 15.253], [5.432, 3.571, 15.273], [4.528, 6.113, 15.29], [0.979, 4.848, 15.368], [2.795, 11.111, 15.356], [1.898, 2.318, 15.358], [0.134, 7.317, 15.376], [7.23, 9.893, 15.405], [5.006, 10.495, 16.631], [6.754, 5.458, 16.655], [1.458, 9.23, 16.667], [7.657, 2.944, 16.651], [5.885, 7.98, 16.671], [4.123, 1.663, 16.666], [3.238, 4.214, 16.68], [0.569, 0.427, 16.711], [2.354, 6.738, 16.701], [0.099, 7.346, 18.055], [4.561, 6.091, 18.036], [0.991, 4.833, 18.064], [7.244, 9.871, 18.044], [3.681, 8.619, 18.032], [6.354, 1.056, 18.034], [2.794, 11.12, 18.062], [5.448, 3.568, 18.052], [1.896, 2.314, 18.052], [5.908, 7.978, 19.404], [2.337, 6.719, 19.418], [6.798, 5.466, 19.425], [5.014, 10.495, 19.408], [1.446, 9.248, 19.393], [4.117, 1.691, 19.414], [0.558, 0.428, 19.434], [3.219, 4.206, 19.406], [7.677, 2.942, 19.415], [3.654, 8.598, 20.766], [0.108, 7.34, 20.796], [4.555, 6.08, 20.786], [2.803, 11.143, 20.782], [7.256, 9.87, 20.748], [1.882, 2.319, 20.787], [6.348, 1.066, 20.772], [1.012, 4.827, 20.816], [5.427, 3.58, 20.801]]}}, {"contact_face": "(111)", "contact_strains_percent": [1.7, -4.7], "area_angstrom2": 68.2, "formula": "As39Ga41Ir62", "electron_barrier_eV": 0.39, "hole_barrier_eV": 0.84, "interface_energy_J_per_m2": 0.94, "k_mesh": [4, 4, 1], "largest_force_eV_per_angstrom": 0.072, "relaxation_settled": true, "thickest_mixed_layer_angstrom": 0.5, "contact_atoms": 62, "contact_atoms_over_3.6_angstrom_from_the_semiconductors": 31, "structure_from_the_learned_potential": {"lattice_angstrom": [[4.01, 5.671, 0.0], [-8.019, 5.671, 0.0], [-2.694, 2.843, 39.503]], "species": ["Ir", "Ir", "Ir", "Ir", "Ir", "Ir", "Ir", "Ir", "Ir", "Ir", "Ir", "Ir", "Ir", "Ga", "Ir", "Ir", "Ir", "Ir", "Ir", "Ir", "Ga", "Ir", "As", "As", "Ga", "As", "Ga", "As", "As", "As", "Ga", "Ga", "Ga", "Ga", "Ga", "Ga", "As", "As", "As", "Ga", "As", "Ga", "As", "Ga", "As", "Ga", "As", "Ga", "As", "Ga", "As", "Ga", "As", "Ga", "As", "Ga", "As", "Ga", "As", "Ga", "As", "Ga", "As", "Ga", "As", "Ga", "As", "Ga", "As", "Ga", "As", "Ga", "As", "Ga", "As", "Ga", "As", "Ga", "As", "Ga", "As", "As", "As", "As", "Ga", "Ga", "Ga", "Ga", "Ga", "Ga", "As", "As", "As", "Ga", "As", "As", "Ga", "As", "Ir", "Ga", "Ir", "Ir", "Ir", "Ir", "Ir", "Ir", "Ir", "Ga", "Ir", "Ir", "Ir", "Ir", "Ir", "Ir", "Ir", "Ir", "Ir", "Ir", "Ir", "Ir", "Ir", "Ir", "Ir", "Ir", "Ir", "Ir", "Ir", "Ir", "Ir", "Ir", "Ir", "Ir", "Ir", "Ir", "Ir", "Ir", "Ir", "Ir", "Ir", "Ir", "Ir", "Ir"], "cartesian_positions_angstrom": [[1.636, 6.034, -16.433], [-3.11, 5.502, -16.429], [-3.848, 10.671, -16.415], [-3.458, 8.099, -16.437], [-5.664, 6.55, -16.418], [1.963, 3.459, -16.418], [-0.58, 4.479, -16.367], [-1.284, 9.638, -16.375], [-0.903, 7.068, -16.393], [-2.727, 2.936, -16.352], [-0.201, 1.912, -16.362], [-5.057, 7.955, -14.272], [0.144, 5.884, -14.207], [-2.504, 6.807, -14.246], [-4.671, 5.398, -14.164], [2.603, 4.888, -14.175], [-0.297, 8.426, -14.137], [-7.17, 6.31, -14.114], [-2.83, 9.317, -14.002], [0.459, 3.231, -13.992], [-1.739, 1.775, -14.07], [-2.103, 4.327, -13.836], [-3.97, 10.586, -12.295], [-0.307, 4.635, -12.234], [-6.289, 7.718, -12.202], [-3.844, 4.391, -12.156], [-1.737, 8.351, -12.033], [2.0, 7.258, -10.284], [-1.978, 7.099, -10.001], [-6.012, 7.055, -9.931], [0.115, 5.755, -9.944], [-3.975, 5.665, -9.966], [3.892, 5.79, -9.888], [-1.998, 2.716, -8.102], [-1.989, 8.542, -7.989], [-6.032, 8.558, -7.97], [-0.038, 4.237, -8.035], [-4.015, 9.914, -8.017], [-3.963, 4.22, -8.009], [-4.01, 5.671, -6.015], [-2.005, 7.088, -6.015], [0.0, 0.0, -6.015], [-6.015, 7.088, -6.015], [0.0, 5.671, -6.015], [-2.005, 1.418, -6.015], [-2.005, 8.506, -4.01], [-4.01, 4.253, -4.01], [2.005, 2.835, -4.01], [-4.01, 9.924, -4.01], [-2.005, 2.835, -4.01], [0.0, 4.253, -4.01], [-4.01, 5.671, -2.005], [-2.005, 7.088, -2.005], [0.0, 0.0, -2.005], [-6.015, 7.088, -2.005], [0.0, 5.671, -2.005], [-2.005, 1.418, -2.005], [-2.005, 8.506, 0.0], [-4.01, 4.253, 0.0], [2.005, 2.835, 0.0], [-4.01, 9.924, 0.0], [-2.005, 2.835, 0.0], [0.0, 4.253, 0.0], [-4.01, 5.671, 2.005], [-2.005, 7.088, 2.005], [0.0, 0.0, 2.005], [-6.015, 7.088, 2.005], [0.0, 5.671, 2.005], [-2.005, 1.418, 2.005], [-2.005, 8.506, 4.01], [-4.01, 4.253, 4.01], [2.005, 2.835, 4.01], [-4.01, 9.924, 4.01], [-2.005, 2.835, 4.01], [0.0, 4.253, 4.01], [-4.01, 5.671, 6.015], [-2.005, 7.088, 6.015], [0.0, 0.0, 6.015], [-6.015, 7.088, 6.015], [0.0, 5.671, 6.015], [-2.005, 1.418, 6.015], [-3.973, 9.887, 8.007], [-0.01, 4.246, 8.019], [-4.048, 4.236, 8.03], [-2.023, 2.886, 7.97], [-6.009, 8.538, 7.993], [-2.004, 8.389, 8.099], [-0.123, 5.794, 9.892], [-3.898, 5.76, 9.935], [-3.99, 11.323, 9.968], [2.002, 7.056, 9.936], [-6.001, 7.088, 10.009], [-2.018, 7.264, 10.278], [-5.773, 8.325, 12.055], [-3.828, 10.041, 12.179], [-4.304, 4.654, 12.228], [-2.271, 2.07, 12.206], [0.047, 4.932, 12.29], [-2.078, 10.01, 13.837], [-1.721, 7.459, 14.079], [-3.528, 3.258, 14.001], [1.194, 3.674, 14.01], [0.87, 6.326, 14.097], [-4.282, 8.445, 14.12], [-1.401, 4.918, 14.169], [3.376, 5.419, 14.163], [-3.862, 5.895, 14.212], [-6.503, 6.82, 14.261], [-1.033, 2.301, 14.279], [-1.106, 8.826, 16.345], [-3.294, 7.309, 16.396], [-3.638, 9.874, 16.358], [1.806, 5.207, 16.393], [-5.827, 8.314, 16.394], [-2.951, 4.708, 16.404], [1.406, 7.798, 16.401], [-0.742, 6.25, 16.413], [-5.454, 5.725, 16.414], [-0.371, 3.677, 16.437], [-0.017, 1.097, 16.45], [-1.948, 3.52, 18.623], [-2.312, 6.108, 18.619], [-4.851, 7.123, 18.629], [0.614, 2.49, 18.622], [-0.128, 7.642, 18.617], [-2.665, 8.692, 18.612], [-5.204, 9.704, 18.644], [0.244, 5.06, 18.661], [-4.49, 4.543, 18.689], [-7.034, 5.583, 18.617], [2.415, 6.607, 18.64], [-1.32, 4.911, 20.843], [-1.694, 7.486, 20.872], [-4.225, 8.514, 20.893], [1.243, 3.88, 20.863], [-3.494, 3.37, 20.87], [-2.038, 10.071, 20.872], [3.434, 5.426, 20.858], [0.864, 6.468, 20.858], [-3.866, 5.941, 20.896], [-6.421, 6.972, 20.828], [-0.956, 2.328, 20.905]]}, "structure_relaxed_in_r2scan": {"lattice_angstrom": [[4.01, 5.671, 0.0], [-8.019, 5.671, 0.0], [-2.637, 2.86, 39.463]], "species": ["Ir", "Ir", "Ir", "Ir", "Ir", "Ir", "Ir", "Ir", "Ir", "Ir", "Ir", "Ir", "Ir", "Ga", "Ir", "Ir", "Ir", "Ir", "Ir", "Ir", "Ga", "Ir", "As", "As", "Ga", "As", "Ga", "As", "As", "As", "Ga", "Ga", "Ga", "Ga", "Ga", "Ga", "As", "As", "As", "Ga", "As", "Ga", "As", "Ga", "As", "Ga", "As", "Ga", "As", "Ga", "As", "Ga", "As", "Ga", "As", "Ga", "As", "Ga", "As", "Ga", "As", "Ga", "As", "Ga", "As", "Ga", "As", "Ga", "As", "Ga", "As", "Ga", "As", "Ga", "As", "Ga", "As", "Ga", "As", "Ga", "As", "As", "As", "As", "Ga", "Ga", "Ga", "Ga", "Ga", "Ga", "As", "As", "As", "Ga", "As", "As", "Ga", "As", "Ir", "Ga", "Ir", "Ir", "Ir", "Ir", "Ir", "Ir", "Ir", "Ga", "Ir", "Ir", "Ir", "Ir", "Ir", "Ir", "Ir", "Ir", "Ir", "Ir", "Ir", "Ir", "Ir", "Ir", "Ir", "Ir", "Ir", "Ir", "Ir", "Ir", "Ir", "Ir", "Ir", "Ir", "Ir", "Ir", "Ir", "Ir", "Ir", "Ir", "Ir", "Ir", "Ir", "Ir"], "cartesian_positions_angstrom": [[1.621, 5.999, -16.411], [-3.132, 5.469, -16.408], [-3.858, 10.636, -16.394], [-3.497, 8.066, -16.419], [-5.689, 6.516, -16.394], [1.952, 3.429, -16.407], [-0.6, 4.454, -16.343], [-1.318, 9.603, -16.364], [-0.92, 7.034, -16.363], [-2.758, 2.904, -16.427], [-0.213, 1.888, -16.36], [-5.078, 7.929, -14.264], [0.139, 5.862, -14.185], [-2.506, 6.809, -14.236], [-4.672, 5.373, -14.186], [2.609, 4.848, -14.188], [-0.306, 8.427, -14.188], [-7.195, 6.29, -14.094], [-2.845, 9.317, -13.993], [0.415, 3.228, -14.012], [-1.795, 1.778, -14.126], [-2.098, 4.336, -13.778], [-3.994, 10.57, -12.255], [-0.289, 4.636, -12.187], [-6.304, 7.742, -12.193], [-3.886, 4.455, -12.099], [-1.677, 8.438, -12.007], [2.012, 7.266, -10.275], [-1.948, 7.122, -9.996], [-6.022, 7.056, -9.916], [0.123, 5.771, -9.921], [-3.948, 5.72, -9.961], [3.899, 5.795, -9.864], [-2.0, 2.73, -8.104], [-1.971, 8.545, -7.999], [-6.028, 8.554, -7.972], [-0.03, 4.239, -8.017], [-4.008, 9.908, -8.001], [-3.957, 4.249, -8.011], [-4.01, 5.671, -6.015], [-2.005, 7.088, -6.015], [0.0, 0.0, -6.015], [-6.015, 7.088, -6.015], [0.0, 5.671, -6.015], [-2.005, 1.418, -6.015], [-2.005, 8.506, -4.01], [-4.01, 4.253, -4.01], [2.005, 2.835, -4.01], [-4.01, 9.924, -4.01], [-2.005, 2.835, -4.01], [0.0, 4.253, -4.01], [-4.01, 5.671, -2.005], [-2.005, 7.088, -2.005], [0.0, 0.0, -2.005], [-6.015, 7.088, -2.005], [0.0, 5.671, -2.005], [-2.005, 1.418, -2.005], [-2.005, 8.506, 0.0], [-4.01, 4.253, 0.0], [2.005, 2.835, 0.0], [-4.01, 9.924, 0.0], [-2.005, 2.835, 0.0], [0.0, 4.253, 0.0], [-4.01, 5.671, 2.005], [-2.005, 7.088, 2.005], [0.0, 0.0, 2.005], [-6.015, 7.088, 2.005], [0.0, 5.671, 2.005], [-2.005, 1.418, 2.005], [-2.005, 8.506, 4.01], [-4.01, 4.253, 4.01], [2.005, 2.835, 4.01], [-4.01, 9.924, 4.01], [-2.005, 2.835, 4.01], [0.0, 4.253, 4.01], [-4.01, 5.671, 6.015], [-2.005, 7.088, 6.015], [0.0, 0.0, 6.015], [-6.015, 7.088, 6.015], [0.0, 5.671, 6.015], [-2.005, 1.418, 6.015], [-3.966, 9.914, 8.008], [-0.006, 4.237, 8.005], [-4.048, 4.24, 8.022], [-2.026, 2.881, 7.976], [-5.991, 8.542, 8.001], [-2.008, 8.397, 8.107], [-0.127, 5.793, 9.872], [-3.904, 5.77, 9.931], [-3.973, 11.374, 9.962], [1.983, 7.056, 9.921], [-5.982, 7.117, 10.006], [-2.014, 7.265, 10.28], [-5.719, 8.389, 12.044], [-3.881, 10.086, 12.095], [-4.308, 4.623, 12.207], [-2.289, 2.084, 12.197], [0.039, 4.916, 12.268], [-2.131, 9.99, 13.794], [-1.753, 7.444, 14.106], [-3.571, 3.248, 14.036], [1.186, 3.685, 14.028], [0.848, 6.323, 14.101], [-4.294, 8.432, 14.171], [-1.405, 4.906, 14.171], [3.38, 5.381, 14.17], [-3.892, 5.878, 14.196], [-6.496, 6.816, 14.264], [-1.038, 2.284, 14.245], [-1.109, 8.827, 16.36], [-3.297, 7.295, 16.378], [-3.646, 9.86, 16.365], [1.803, 5.211, 16.375], [-5.837, 8.319, 16.389], [-2.948, 4.699, 16.385], [1.422, 7.795, 16.376], [-0.735, 6.238, 16.398], [-5.458, 5.731, 16.426], [-0.389, 3.662, 16.412], [-0.023, 1.089, 16.42], [-1.939, 3.513, 18.603], [-2.302, 6.098, 18.603], [-4.844, 7.116, 18.623], [0.623, 2.481, 18.606], [-0.122, 7.637, 18.59], [-2.657, 8.681, 18.604], [-5.197, 9.696, 18.618], [0.258, 5.052, 18.644], [-4.481, 4.537, 18.665], [-7.023, 5.576, 18.609], [2.425, 6.596, 18.623], [-1.304, 4.904, 20.828], [-1.679, 7.48, 20.844], [-4.212, 8.503, 20.876], [1.257, 3.869, 20.848], [-3.471, 3.355, 20.853], [-2.027, 10.058, 20.847], [3.447, 5.413, 20.824], [0.877, 6.455, 20.828], [-3.837, 5.928, 20.865], [-6.415, 6.961, 20.812], [-0.935, 2.315, 20.87]]}}], "notes_on_the_results": {"notes": ["at electron barriers under 0.23 eV the Fermi level is inside r²SCAN's own conduction band, whose electrons may hold the barrier up", "in 1 of its 4 cells the two crystals have mixed, so the interface isn't abrupt: the barrier there is that of the mixed layer found, and not of the contact's own crystal and face, and the interface energy includes the heat of that reaction, as far as this thin cell and short search let it go", "the search could add or remove atoms at the chemical potentials given, as if from a reservoir, and the interface energy includes what that gained; had the two crystals been their only source, with pure elements left over, the same cells would give 1.12 J/m², or less if those elements reacted in turn", "the calculated gap is 0.2 to 0.4 eV narrower than the measured one"]}, "run_times": ["structure search with the learned potential PET-MAD, 8 runs (94 to 200 atoms): 437 to 905 s each on 16 vCPUs (AMD EPYC, Intel Xeon).", "r²SCAN relaxation in our DFT code, 3 runs (94 to 184 atoms): 194 to 490 s each on 16 vCPUs (AMD EPYC, Intel Xeon).", "r²SCAN single point in our DFT code (94 atoms): 1,163 s on 16 vCPUs (Intel Xeon).", "r²SCAN relaxation in our DFT code (186 atoms): 796 s on 60 vCPUs (AMD EPYC).", "r²SCAN single point in our DFT code, 3 runs (142 to 186 atoms): 257 to 358 s each on 60 vCPUs (AMD EPYC)."]}